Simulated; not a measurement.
{"formula": "Dy2O3", "space_group": "Ia-3", "property": "the gap and the moments in a hybrid functional", "method": {"name": "a hybrid functional, starting from the crystal as relaxed in r²SCAN", "program": "dft", "settings": {"hybrid": "PBE0"}, "run_in": "PBE0", "as_run": ["The DFT code calculated the crystal as relaxed in r²SCAN, with no atom moved, in PBE0, which has 25% exact exchange at every range, with the rest of exchange and correlation from PBE."], "in_general": "Bands and any moments are made self-consistent in the hybrid from the ground state's magnetic order, with atoms held and without spin–orbit coupling. The less a crystal screens, the more exact exchange it needs. In our tests against 125 nonmagnetic solids' measured gaps, HSE06 was mostly nearer where PBE0 gave under 5 eV, which averaged 0.5 too wide. PBE0 was nearer above. Beyond 6.5 eV both fell short. The DFT code gives the levels and the moments, and our own scripts find the band edges among them.", "caveats": ["The 4f electrons of Dy are held in the core, so these bands lack their levels, some of which may really lie inside a gap.", "Our PAW files hold the 4f electrons of Dy in the core, as those of a trivalent ion, so its 4f moments and levels are left out unless a method treats that shell by name."]}, "notes": ["The DFT code calculated the crystal as relaxed in r²SCAN, with no atom moved, in PBE0, which has 25% exact exchange at every range, with the rest of exchange and correlation from PBE.", "The 4f electrons of Dy are held in the core, so these bands lack their levels, some of which may really lie inside a gap."], "values": {"band_gap_by_PBE0_in_eV": 6.2}, "structure": {"cell": {"a": 10.598}, "sites": [["Dy", "8a", 0, 0, 0], ["Dy", "24d", 0.2825, 0, 0.25], ["O", "48e", 0.0986, 0.141, 0.6295]], "relaxed_in": "r²SCAN", "starting_structure": "a calculated one from the Materials Project"}, "notes_on_the_results": {"notes": ["Band gap (PBE0): 6.20 eV, indirect, from a point near k = (0.5, 0, 0) to Γ. At their nearest, the two edges' k-points lie 0.30 Å⁻¹ apart. The least direct gap is 6.22 eV, at Γ. r²SCAN's own gap is 4.50 eV, and its least direct gap is 4.52 eV. Here k is in the reciprocal axes of the conventional cell."]}, "run_times": {"this_calculation": ["PBE0 single point with band energies (40 atoms, 2×2×2 k-mesh, bands at 2 k-points): 2.2 min on 16 vCPUs (AMD EPYC)."]}}